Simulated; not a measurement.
{"formula": "Sc5Ga2Te2", "space_group": "Cmce", "property": "magnetic ground state among collinear orders", "method": {"name": "r²SCAN", "program": "dft", "known_error": "On metals with no moment on V to Ni or in an f shell in our tests, it told rightly whether a magnet has a net moment or is an antiferromagnet in 4 of 7, gave moments to 7 of 18 that have no magnetic order, and made weak magnets' moments several times too large. Its competing phases and elements may have used any of our builds. Put on one zero, their energies agreed within 0.13 meV per atom in nine of ten, but about one magnetic run in fifty ended in another state."}, "notes": ["The moments are spins alone, and a site's is that within a sphere whose radius is about 0.4 of its atom's shortest bond.", "A label such as Sc1 counts that element's sites, in the structure's order.", "The values with spin–orbit coupling rest on a further run, with no atom moved and the spins started along c. All the others leave it out.", "The polarisation is averaged over about 0.1 eV."], "caution": "Some of these results are doubtful; see the notes after them.", "values": {"magnetic_order": "ferromagnetic", "kind_of_order_is_decided_in_this_method": true, "net_moment_μB_per_formula_unit": 2.99, "magnetisation_T": 0.17, "site_moments_μB": {"Sc1": 0.49, "Sc2": 0.33, "Ga": -0.04}, "spin_polarisation_at_fermi_level_percent": 83, "with_spin_orbit": {"sizes_of_spin_moments_μB": {"Sc": {"from": 0.33, "to": 0.49}}, "net_spin_moment_μB_per_formula_unit": 2.98}, "without_it_on_the_same_k_points": {"sizes_of_spin_moments_μB": {"Sc": {"from": 0.33, "to": 0.49}}, "net_spin_moment_μB_per_formula_unit": 2.98}, "list_of_orders": [{"order": "parallel spins", "energy_meV_per_magnetic_atom": 0}, {"order": "spins opposed in none of the Sc1–Sc2 pairs at 3.32 Å and half of the Sc1–Sc1 pairs at 5.26 Å (0.3 μB on only 3/5 of the Sc)", "energy_meV_per_magnetic_atom": 15.0}, {"order": "spins opposed in all of the Sc1–Sc2 pairs at 3.32 Å and all of the Sc1–Sc1 pairs at 5.26 Å (0.2 μB on Sc)", "energy_meV_per_magnetic_atom": 17.3}]}, "structure": {"cell": {"a": 14.457, "b": 7.448, "c": 7.428}, "sites": [["Sc", "4a", 0, 0, 0], ["Sc", "16g", 0.125, 0.1662, 0.3316], ["Ga", "8f", 0, 0.1275, 0.6257], ["Te", "8d", 0.2058, 0, 0]], "relaxed_in": "r²SCAN", "starting_structure": "a calculated one from the Alexandria database"}, "ground_state": {"method": "r²SCAN", "program": "dft", "energy_above_hull_meV_per_atom": 0}, "notes_on_the_results": {"notes": ["By their coarse meshes of k-points, the list's energies can be several meV off.", "The pairs that Te bridges at over 140° are Sc–Te–Sc at 5.70 Å (144°) and 5.74 Å (146°). DFT often gives a metal weak moments that the real one lacks, so this one's may not be real.", "This is the lowest state found from 14 collinear starts. The list's distances and energies, per Sc, are from rougher runs with fewer k-points, on the structure relaxed from parallel spins. With the two compared states relaxed and with the full k-points, the best other state lies 14.4 meV per Sc higher. The list leaves out further states, from +17.6 up.", "The minority spin has a gap of 0.71 eV, with the Fermi level within 0.05 eV of its upper edge."]}}